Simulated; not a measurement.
{"formula": "Hg4CdS5", "space_group": "P3m1", "property": "relaxed structure and formation energy", "method": {"name": "r²SCAN+rVV10", "program": "dft", "known_error": "On compounds with a large volume per atom in our tests, it missed measured formation enthalpies by 0.06 eV per atom and volumes by 1.7% on average. Its competing phases and elements may have used any of our builds. Put on one zero, their energies agreed within 0.13 meV per atom in nine of ten, but about one magnetic run in fifty ended in another state."}, "notes": ["A learned potential took the relaxation's first steps, and DFT finished it. No distortion of lower symmetry was looked for, except any that an order of spins or orbitals brings, so the crystal may be unstable against one.", "The hull is built from a list of measured and predicted phases of these elements, in the same method. Most of those were relaxed by a learned potential and then loosely by DFT, which in a few left the potential's cell as it was.", "A label such as Hg1 counts that element's sites, in the structure's order.", "The formation energy is relative to solid Hg, hcp Cd and orthorhombic S₈.", "Our list of phases has no other structure of this formula, so none was compared."], "caution": "Some of these results are doubtful; see the notes after them.", "structure": {"cell": {"a": 4.165, "c": 33.946}, "sites": [["Hg", "1a", 0, 0, 0], ["Hg", "1a", 0, 0, 0.1988], ["Hg", "1a", 0, 0, 0.3979], ["Hg", "1a", 0, 0, 0.5987], ["Hg", "1a", 0, 0, 0.7994], ["Hg", "1b", "1/3", "2/3", 0.4984], ["Hg", "1b", "1/3", "2/3", 0.6991], ["Hg", "1b", "1/3", "2/3", 0.8998], ["Cd", "1b", "1/3", "2/3", 0.1], ["Cd", "1b", "1/3", "2/3", 0.2989], ["S", "1a", 0, 0, 0.1235], ["S", "1a", 0, 0, 0.3225], ["S", "1a", 0, 0, 0.5233], ["S", "1a", 0, 0, 0.724], ["S", "1a", 0, 0, 0.9247], ["S", "1b", "1/3", "2/3", 0.025], ["S", "1b", "1/3", "2/3", 0.224], ["S", "1b", "1/3", "2/3", 0.423], ["S", "1b", "1/3", "2/3", 0.6237], ["S", "1b", "1/3", "2/3", 0.8244]], "relaxed_in": "r²SCAN+rVV10", "before_relaxation": {"source": "a calculated one from the Alexandria database", "space_group": "P3m1", "cell": {"a": 4.233, "c": 34.525}, "sites": [["Hg", "1a", 0, 0, 0], ["Hg", "1a", 0, 0, 0.1984], ["Hg", "1a", 0, 0, 0.397], ["Hg", "1a", 0, 0, 0.5981], ["Hg", "1a", 0, 0, 0.7991], ["Hg", "1b", "1/3", "2/3", 0.4976], ["Hg", "1b", "1/3", "2/3", 0.6986], ["Hg", "1b", "1/3", "2/3", 0.8996], ["Cd", "1b", "1/3", "2/3", 0.0997], ["Cd", "1b", "1/3", "2/3", 0.2981], ["S", "1a", 0, 0, 0.123], ["S", "1a", 0, 0, 0.3216], ["S", "1a", 0, 0, 0.5227], ["S", "1a", 0, 0, 0.7237], ["S", "1a", 0, 0, 0.9245], ["S", "1b", "1/3", "2/3", 0.0248], ["S", "1b", "1/3", "2/3", 0.2234], ["S", "1b", "1/3", "2/3", 0.4223], ["S", "1b", "1/3", "2/3", 0.6232], ["S", "1b", "1/3", "2/3", 0.8241]]}}, "values": {"formation_energy_eV_per_atom": -0.314, "energy_above_hull_meV_per_atom": 36, "cohesive_energy_eV_per_atom": 2.28, "band_gap_eV": 0.07, "gap_is_direct": true, "least_direct_gap_eV": 0.07, "density_g_per_cm3": 7.0, "volume_Å3_per_atom": 25.5, "magnetic_order": "none", "formation_energy_with_spin_orbit_eV_per_atom": -0.323, "band_gap_with_spin_orbit_eV": 0.0, "states_at_fermi_level_with_spin_orbit_per_eV_per_atom": 0.009, "dimensions_of_bonding": 3, "is_polar": true, "nearest_neighbours_Å": {"Cd–S": 2.53, "Hg–S": 2.55}, "neighbours": {"Hg1, Hg2, Hg3, Hg4, Hg5, Hg6, Hg7 and Hg8": "4 S at 2.55 to 2.56 Å [HgS₄ tetrahedron]", "Cd1 and Cd2": "4 S at 2.53 to 2.54 Å [CdS₄ tetrahedron]", "S1 and S2": "3 Cd at 2.53 Å and 1 Hg at 2.56 Å", "S3, S4, S5, S8, S9 and S10": "4 Hg at 2.55 to 2.56 Å", "S6 and S7": "1 Cd at 2.54 Å and 3 Hg at 2.55 Å"}, "lowest_mixture_of_other_formulas": [{"formula": "HgS", "space_group": "P3_221", "share_of_atoms": 0.8, "formation_energy_eV_per_atom": -0.242, "structure_is_from": "the Materials Project"}, {"formula": "CdS", "space_group": "P6_3mc", "share_of_atoms": 0.2, "formation_energy_eV_per_atom": -0.786, "structure_is_from": "the Materials Project"}], "energy_above_that_mixture_meV_per_atom": 36}, "notes_on_the_results": {"notes": ["The values with spin–orbit coupling rest on a further run, with no atom moved. All the others leave it out. The states at the Fermi level that it has with the coupling are averaged over about 0.1 eV, and the mesh of k-points doesn't resolve so few.", "With a gap as narrow as this crystal's, r²SCAN+rVV10 can put the wrong valley lowest, as it does in Ge.", "Through its 4 S, each Hg shares corners with 6 to 12 Hg (Hg–S–Hg 109 to 110°) and 0 to 6 Cd. Through its 4 S, each Cd shares corners with 6 Hg and 6 Cd (Cd–S–Cd 111°).", "The relaxed crystal is itself among the listed phases, one from Alexandria.", "No lower state came from starting with parallel spins.", "The band gap is direct, at Γ.", "With spin–orbit coupling any gap is at most 0.04 eV.", "In r²SCAN+rVV10, a gap as narrow as this crystal's is often half the real one, or less."]}, "run_times": {"relaxation_and_ground_state": ["The learned potential PET-MAD, first guess at the structure, which DFT may not use (20 atoms): 11 s on 4 vCPUs (AMD EPYC).", "r²SCAN+rVV10 single point, 3 runs (20 atoms): from 25 s (36 k-points, spin-polarised) to 46 s (144 k-points, spin-polarised, light settings) on 4 vCPUs, summing to 96 s.", "r²SCAN+rVV10 single point (20 atoms, 144 k-points, spin-polarised, light settings): 4 s on one H100 GPU.", "r²SCAN+rVV10 single point, 2 runs (20 atoms): 15 s (144 k-points, light settings) and 23 s (225 k-points) on 16 vCPUs (Intel Xeon).", "r²SCAN+rVV10 relaxation (20 atoms, 144 k-points, 5 steps): 17 s on 16 vCPUs (AMD EPYC).", "r²SCAN+rVV10 single point with band energies, 2 runs (20 atoms, 144 k-points): 38 s (bands at 4 k-points) and 2.0 min (bands at 64 k-points) on 4 vCPUs (Intel Xeon 6975P-C).", "r²SCAN+rVV10+SOC single point with band energies (20 atoms, 64 k-points, bands at 7 k-points): 1.7 min on 4 vCPUs (Intel Xeon Platinum 8488C).", "r²SCAN+rVV10+SOC single point with density of states (20 atoms, 49 k-points, 392-point k-mesh for the density of states): 5.2 min on 16 vCPUs (AMD EPYC).", "Together these used 2.0 vCPU-hours and 4 s of an H100."]}}